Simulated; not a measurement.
{"material": "AlN with B on 8.33% of the cation sites, with the dopants in quasi-random arrangement 2, stress-free", "wanted": "its permittivity, stiffness and piezoelectric constants", "series": ["AlN with 4 B on cation sites, in a cell of 48 formula units, stress-free: the dopants' arrangement changes", "AlN with 4 X on cation sites, in a cell of 48 formula units, with the dopants in quasi-random arrangement 2, stress-free: the element X changes", "AlN with n B on cation sites, in a cell of 48 formula units, with the dopants in quasi-random arrangement 2, stress-free: the number n changes"], "method": "Plane-wave PAW DFT in our DFT code, at 0 K, in a neutral periodic cell of 48 formula units, Al44B4N48, with a smooth cutoff centred at 570 eV (510 in HSE06). Structures were searched with the learned potential PET-MAD, and relaxed on the forces of r²SCAN+rVV10. The cations are in one fixed quasi-random arrangement. The cell's a and c are relaxed, and it keeps its hexagonal shape. Values in r²SCAN, PBEsol, LDA and HSE06 are each relaxed again in that functional, on its own lattice. Gaps are between the last filled and the first empty level on four k-points that include Γ, after a search for lower electronic states. Optical permittivities and Born charges are by perturbation theory, on k-points that our DFT code refines. The ions' harmonic response, the stiffness and the Berry phases are by finite differences on the k-point (¼, ¼, ¼), and in HSE06 on those four points.", "definitions": "Permittivities are relative and at fixed strain, stiffnesses are at fixed field, and piezoelectric constants are the proper ones. All are those of one domain, with no part from moving walls, hopping defects or a change of phase. Axis 3 is c, from a cation to the anion that it bonds along c, and the tensors are averaged about it. d33f = e33/C33 and e31f = e31 − e33·C13/C33 are a clamped film's, kt² = e33²/(e33² + ε₀·ε33·C33), and the sound speed is the longitudinal one at open circuit. The effective polar frequency is that at which one vibration with all the Born charges' strength would give the ions' part of the permittivity. The shifts are means along axis 3, for a field or a strain along it, and linearity is tested only there. Coordinations are Hoppe's effective ones.", "known_errors": ["Mean errors of r²SCAN+rVV10 against measurements at room temperature, with marks that were set beforehand: undoped wurtzites' stiffness, 5% on 15 values (mark 10%); undoped wurtzites' piezoelectric constants, 17% on 6 values (mark 20%); undoped wurtzites' static permittivity, 8% on 5 values (mark 15%); AlScN's stiffness, 5% on 14 values (mark 10%) and 8% on 6 changes with doping (mark 50%); AlScN's piezoelectric constants e, 10% on 11 values (mark 20%) and 22% on 2 changes with doping (mark 50%); AlScN's piezoelectric constants d, 13% on 7 values (mark 30%); d33 in wurtzite alloys other than AlScN, 57% on 4 values (mark 30%), which misses; their gain in d33, 37% on 6 changes with doping (mark 50%); AlN alloys' coupling, 36% on 7 values (mark 30%) and 65% on 2 changes with doping (mark 50%), which misses; AlN alloys' sound speed, 6% on 5 values (mark 7%) and 20% on 3 changes with doping (mark 50%); AlN alloys' static permittivity, 19% on 8 values (mark 20%); wurtzites' optical permittivity, 12% on 11 values (mark 10%) and 37% on 5 changes with doping (mark 50%), which misses.", "For AlN and its alloys alone, the sizes were off by these amounts: static permittivity −35 to +15% (9 values); constants e −13 to +24% (14 values); constants d −22 to +28% (9 values); coupling −4 to +94% (7 values); stiffness −16 to +14% (19 values); optical permittivity −6 to −3% (3 values).", "Most alloys' measured values are films' or resonators', and laboratories differ by up to about half, so that error may not all be the method's. Strained films, GaN's piezoelectric constants and hosts other than AlN, GaN and ZnO weren't checked against measurements.", "Against denser k-meshes, in three alloys, the semilocal permittivities, stiffnesses and e33 moved by 0.2% at most, and the shears' e by under 2%.", "In 8 polar cells VASP, along our DFT code's patterns of shifts, differed on average by 12.6% in the ions' part of ε33, 1.2% in e33 and 0.3% in C33.", "In 12 nitride alloys, the standard deviation between two or three quasi-random arrangements was 0 to 8% in e33, 1 to 12% in d33f and 0 to 5% in ε33."], "phases": {"wurtzite": {"static_permittivity_33": {"r²SCAN+rVV10": 9.53, "r²SCAN": 9.56, "PBEsol": 10.11, "LDA": 9.82, "HSE06": 9.45}, "static_permittivity_11": {"r²SCAN+rVV10": 8.31, "r²SCAN": 8.36, "PBEsol": 8.69, "LDA": 8.45, "HSE06": 8.17}, "optical_permittivity_33": {"r²SCAN+rVV10": 4.45, "r²SCAN": 4.43, "PBEsol": 4.84, "LDA": 4.74, "HSE06": 4.37}, "optical_permittivity_11": {"r²SCAN+rVV10": 4.27, "r²SCAN": 4.25, "PBEsol": 4.62, "LDA": 4.53, "HSE06": 4.2}, "e33_C_per_m2": {"r²SCAN+rVV10": 1.43, "r²SCAN": 1.38, "PBEsol": 1.54, "LDA": 1.6, "HSE06": 1.47}, "e31_C_per_m2": {"r²SCAN+rVV10": -0.53, "r²SCAN": -0.51, "PBEsol": -0.6, "LDA": -0.63, "HSE06": -0.55}, "e15_C_per_m2": {"r²SCAN+rVV10": -0.21, "r²SCAN": -0.19, "PBEsol": -0.27, "LDA": -0.3, "HSE06": -0.24}, "d33_pm_per_V": {"r²SCAN+rVV10": 4.6, "r²SCAN": 4.5, "PBEsol": 5.6, "LDA": 5.5, "HSE06": 4.9}, "d31_pm_per_V": {"r²SCAN+rVV10": -1.9, "r²SCAN": -1.8, "PBEsol": -2.3, "LDA": -2.3, "HSE06": -2.0}, "d15_pm_per_V": {"r²SCAN+rVV10": -1.6, "r²SCAN": -1.5, "PBEsol": -2.3, "LDA": -2.4, "HSE06": -1.9}, "d33f_pm_per_V": {"r²SCAN+rVV10": 3.59, "r²SCAN": 3.47, "PBEsol": 4.17, "LDA": 4.15, "HSE06": 3.72}, "e31f_C_per_m2": {"r²SCAN+rVV10": -0.94, "r²SCAN": -0.89, "PBEsol": -1.06, "LDA": -1.11, "HSE06": -0.98}, "thickness_coupling_kt2_percent": {"r²SCAN+rVV10": 5.7, "r²SCAN": 5.3, "PBEsol": 6.7, "LDA": 7.1, "HSE06": 6.1}, "C33_GPa": {"r²SCAN+rVV10": 397, "r²SCAN": 396, "PBEsol": 369, "LDA": 386, "HSE06": 396}, "C11_GPa": {"r²SCAN+rVV10": 421, "r²SCAN": 419, "PBEsol": 392, "LDA": 411, "HSE06": 421}, "C12_GPa": {"r²SCAN+rVV10": 144, "r²SCAN": 141, "PBEsol": 140, "LDA": 148, "HSE06": 145}, "C13_GPa": {"r²SCAN+rVV10": 113, "r²SCAN": 111, "PBEsol": 112, "LDA": 118, "HSE06": 115}, "C44_GPa": {"r²SCAN+rVV10": 127, "r²SCAN": 127, "PBEsol": 116, "LDA": 121, "HSE06": 128}, "sound_speed_along_c_km_per_s": {"r²SCAN+rVV10": 11.29, "r²SCAN": 11.28, "PBEsol": 10.97, "LDA": 11.12, "HSE06": 11.29}, "gap_eV": {"r²SCAN+rVV10": 4.96, "r²SCAN": 4.97, "PBEsol": 4.19, "LDA": 4.49, "HSE06": 5.71}, "lattice_constants_A": {"r²SCAN+rVV10": [3.062, 4.906], "r²SCAN": [3.065, 4.912], "PBEsol": [3.07, 4.914], "LDA": [3.046, 4.876], "HSE06": [3.061, 4.9]}, "what_explains_them_in_r²SCAN+rVV10": {"c_over_a": 1.602, "mean_u": 0.3813, "least_and_most_buckling_of_a_column_A": [0.53, 0.71], "volume_per_cation_site_A3": 19.91, "density_g_per_cm3": 3.306, "by_element": {"Al": {"coordination": 4.0, "bond_A": 1.882, "bader_charge_e": 2.5, "born_charge_11_33_e": [2.53, 2.7], "shift_against_N_pm_per_MV_per_cm": 0.21, "shift_against_N_pm_per_percent_of_strain": 0.96}, "B": {"coordination": 3.9, "bond_A": 1.662, "bader_charge_e": 2.18, "born_charge_11_33_e": [2.34, 2.32], "shift_against_N_pm_per_MV_per_cm": 0.21, "shift_against_N_pm_per_percent_of_strain": -0.24}, "N": {"coordination": 3.8, "bond_A": 1.851, "bader_charge_e": -2.47, "born_charge_11_33_e": [-2.52, -2.67]}}, "largest_shear_stress_that_the_held_shape_leaves_GPa": 0.3, "effective_polar_frequency_11_33_per_cm": [661, 624], "ions'_part_of_the_permittivity_33": {"linear": 5.08, "between fields of ±1 MV/cm": 5.08}, "with_the_ions_clamped": {"e33_C_per_m2": -0.45, "C33_GPa": 495}, "ions'_part_of_e33_C_per_m2": {"linear": 1.87, "between strains of ±0.5%": 1.87}}}}, "changes": {"from": "AlN with B on 8.33% of the cation sites, stress-free", "the wurtzite phase's static permittivity along c": {"r²SCAN+rVV10": -0.08, "r²SCAN": -0.09, "PBEsol": -0.07, "LDA": -0.07, "HSE06": -0.07, "methods_agree_on_the_sign": "yes"}, "the wurtzite phase's e33, in C/m²": {"r²SCAN+rVV10": 0.04, "r²SCAN": 0.05, "PBEsol": 0.03, "LDA": 0.02, "HSE06": 0.03, "methods_agree_on_the_sign": "yes"}, "the wurtzite phase's d33 with its plane clamped, in pm/V": {"r²SCAN+rVV10": 0.08, "r²SCAN": 0.09, "PBEsol": 0.05, "LDA": 0.05, "HSE06": 0.06, "methods_agree_on_the_sign": "too close to tell"}, "the wurtzite phase's thickness coupling kt², in %": {"r²SCAN+rVV10": 0.3, "r²SCAN": 0.3, "PBEsol": 0.2, "LDA": 0.2, "HSE06": 0.2, "methods_agree_on_the_sign": "yes"}, "the wurtzite phase's C33, in GPa": {"r²SCAN+rVV10": 1, "r²SCAN": 2, "PBEsol": 2, "LDA": 1, "HSE06": 2, "methods_agree_on_the_sign": "too close to tell"}}, "r²SCAN+rVV10_structure_of_the_wurtzite_phase": {"cell_A": [[9.185, 0.0, 0.0], [0.0, 10.606, 0.0], [0.0, 0.0, 9.812]], "fractional_positions": {"Al": "0.0017 0.0010 0.0009; 0.1730 0.2540 0.0000; 0.9993 0.1677 0.2501; 0.1732 0.4175 0.2435; 0.0000 0.0000 0.5003; 0.1672 0.2522 0.5009; 0.9970 0.1669 0.7508; 0.1730 0.4199 0.7545; 0.0030 0.5016 0.0006; 0.1726 0.7444 0.0002; 0.9993 0.6665 0.2513; 0.1680 0.9154 0.2504; 0.0001 0.4983 0.5001; 0.1698 0.7473 0.4997; 0.9980 0.6660 0.7499; 0.1675 0.9144 0.7507; 0.3350 0.9941 0.0015; 0.4977 0.2561 0.9989; 0.3363 0.1721 0.2508; 0.3345 0.9996 0.4997; 0.5031 0.2520 0.4982; 0.3397 0.1655 0.7503; 0.5001 0.4154 0.7522; 0.3397 0.6615 0.2371; 0.5009 0.9159 0.2443; 0.3361 0.4999 0.4914; 0.4990 0.7499 0.4984; 0.3398 0.6624 0.7579; 0.5001 0.9161 0.7545; 0.6619 0.9984 0.9940; 0.8295 0.2503 0.9939; 0.6644 0.1720 0.2487; 0.8284 0.4144 0.2496; 0.6642 0.0042 0.5045; 0.8286 0.2479 0.5053; 0.8267 0.4143 0.7506; 0.6534 0.5032 0.0051; 0.8283 0.7519 0.0007; 0.6610 0.6636 0.2454; 0.8297 0.9184 0.2498; 0.6626 0.4998 0.4932; 0.8305 0.7505 0.5004; 0.6616 0.6683 0.7542; 0.8308 0.9227 0.7511", "B": "0.5013 0.4154 0.2461; 0.3465 0.4987 0.0076; 0.5021 0.7447 0.0061; 0.6639 0.1679 0.7540", "N": "0.9999 0.9994 0.1927; 0.1671 0.2499 0.1907; 0.9987 0.1684 0.4438; 0.1676 0.4179 0.4362; 0.0011 0.9998 0.6918; 0.1685 0.2518 0.6942; 0.0028 0.1708 0.9415; 0.1889 0.4299 0.9502; 0.9985 0.4993 0.1917; 0.1682 0.7470 0.1908; 0.9989 0.6666 0.4437; 0.1670 0.9155 0.4422; 0.9989 0.4956 0.6939; 0.1705 0.7453 0.6939; 0.9979 0.6678 0.9411; 0.1674 0.9131 0.9421; 0.3343 0.0030 0.1924; 0.5011 0.2688 0.1932; 0.3346 0.1679 0.4433; 0.4983 0.4159 0.4168; 0.3343 0.9989 0.6920; 0.5181 0.2441 0.6957; 0.3368 0.1631 0.9422; 0.4816 0.4258 0.9437; 0.3532 0.4901 0.1773; 0.5014 0.7505 0.1701; 0.3358 0.6662 0.4311; 0.5016 0.9163 0.4380; 0.3378 0.4984 0.6835; 0.4993 0.7517 0.6886; 0.3515 0.6556 0.9555; 0.4975 0.8939 0.9474; 0.6642 0.0053 0.1857; 0.8323 0.2493 0.1860; 0.6660 0.1671 0.4377; 0.8320 0.4147 0.4425; 0.6631 0.0189 0.7006; 0.8139 0.2406 0.7000; 0.6610 0.1679 0.9221; 0.8272 0.4216 0.9429; 0.6478 0.4900 0.1974; 0.8306 0.7488 0.1920; 0.6647 0.6673 0.4368; 0.8302 0.9185 0.4430; 0.6632 0.5016 0.6885; 0.8291 0.7527 0.6935; 0.6479 0.6747 0.9497; 0.8332 0.9190 0.9417"}}, "run_times": ["one phase's search with PET-MAD, and its r²SCAN+rVV10 relaxations in our DFT code (96 atoms): 189 s on 4 vCPUs (AMD EPYC).", "one phase's search with PET-MAD, and its r²SCAN+rVV10 relaxations in our DFT code (96 atoms): 229 s on 8 vCPUs (AMD EPYC).", "r²SCAN+rVV10 relaxations and responses to fields and strains, for 1 phase, in our DFT code (96 atoms): 735 s on 8 vCPUs (AMD EPYC).", "the phases relaxed again in r²SCAN, in our DFT code, with steps from PET-MAD (96 atoms): 44 s on 4 vCPUs (AMD EPYC).", "r²SCAN relaxations and responses to fields and strains, for 1 phase, in our DFT code (96 atoms): 572 s on 8 vCPUs (AMD EPYC).", "the phases relaxed again in PBEsol, in our DFT code, with steps from PET-MAD (96 atoms): 34 s on 4 vCPUs (AMD EPYC).", "PBEsol relaxations and responses to fields and strains, for 1 phase, in our DFT code (96 atoms): 322 s on 8 vCPUs (AMD EPYC).", "the phases relaxed again in LDA, in our DFT code, with steps from PET-MAD (96 atoms): 30 s on 4 vCPUs (AMD EPYC).", "LDA relaxations and responses to fields and strains, for 1 phase, in our DFT code (96 atoms): 306 s on 8 vCPUs (AMD EPYC).", "HSE06 relaxations and responses to fields and strains, for 1 phase, in our DFT code (96 atoms): 104 s on one H200."]}